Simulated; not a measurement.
{"what": "Decomposition of Al(iPr-amd)I2 in the gas", "formula": "AlC8H17N2I2", "abbreviations": {"iPr-amd": "N,N'-diisopropylacetamidinate, C8H17N2"}, "about": "The first step by which one uncharged molecule falls into two, in the gas, which competes with atomic layer deposition. Routes of several steps, chains of radicals, reactions between molecules and those on surfaces weren't searched, and any of them can be far faster. The molecule is a precursor, a co-reactant or a possible by-product of a cycle that deposits a conductor, and may never have been made. Formulas show which atoms are joined, and no multiple bonds.", "method": {"program": "The DFT code, in Gaussian basis sets, with all electrons and scalar relativity (X2C), but for the values that are marked as in plane waves.", "search": "The learned potential OrbMol-v2 searched each species' shapes, conformers and spins. It also ranked the breaking of every bond outside a ring, and the usual eliminations, in which an atom or group moves through a ring of up to six to another that then leaves. It sought the saddles of up to six with low products. DFT followed the loss of each ligand from a metal, and what the potential found likeliest of the rest. Retro-ene steps, those that break two bonds of a ring, and most within one alkyl group weren't searched.", "structures": "The lowest few forms of each low spin, and the saddles, were relaxed in PBE0-D3(BJ), which also gave the harmonic vibrations. That used x2c-TZVPPall on C and H, and the energies' basis on other atoms.", "energies": "Single points on those structures, each with a search for lower electronic states, in x2c-TZVPPall (quadruple zeta from K on) with added diffuse functions, and with no counterpoise correction. Open shells are unrestricted, and so is a singlet where that lowers it. Each species has the spin that is lowest in ωB97M-V, which is the main method, and a saddle has the molecule's. ωB97M(2) is a double hybrid, which can fail badly for a partly filled d shell.", "CCSD(T)": "On restricted Hartree–Fock orbitals, in x2c-TZVPPall, plus MP2's change on going to x2c-QZVPPall with added diffuse functions. Hf to Hg instead have cc-pwCVTZ-PP and cc-pwCVQZ-PP, with core potentials. The valence is correlated, with any shells just under it. It isn't extrapolated to a complete basis.", "plane_waves": "Four functionals that are used on metals' surfaces are shown for comparison, and enter no rate. They are PAW single points on the same structures and spins, with 10 Å or more between periodic images, and cutoffs centred on 510 or 570 eV. RPBE has no dispersion, and optB88-vdW is close kin to rev-vdW-DF2, so their agreement shows little.", "thermal_terms": "An ideal gas of rigid rotors with unscaled harmonic vibrations, in one conformer. The entropy of modes under about 100 cm⁻¹ is damped by Grimme's formula. All the methods share these terms, and the spin–orbit shift.", "charges_and_bond_orders": "Intrinsic charges come from the DFT code's own form of intrinsic atomic orbitals, and bond orders are Wiberg–Mayer indices in similar orbitals.", "rates": "A channel with a saddle has transition-state theory's rate, with no tunnelling. One without is a rough ceiling, as no path was calculated: the equilibrium constant, times the rate at which its products would rejoin at every collision of hard spheres 5 Å across. That ceiling and kT/h cap every channel. A barrier to rejoining, a change of spin or the need to line up can make the real rate lower by powers of ten. Each is then slowed to 100 Pa of N2 by Lindemann and Hinshelwood's formula, with strong collisions and harmonic states. They're forward rates alone, and an error of 10 kJ/mol changes one 8-fold at 300 °C. The shared entropies' error can be tenfold too, and isn't in the spread."}, "check_against_measurements": "A check on 9 measured activation energies (of β-hydride elimination from alkyls of B, Al and Ga, and of the decay of SiH4, Si2H6 and GeH4) missed its marks, as only 5 gave a saddle in PBE0. With ωB97M-V added for such saddles, 9 of the same cases give one, and ωB97M-V is off by a mean of 10 kJ/mol (6.3%), and most on Si2H6, whose saddle lies under its products. Its changes between like molecules are 83% off, and too few are clear for a verdict. On 36 measured main-group bond enthalpies (nearly all to H, halogens or alkyls, and none of them to Ga or In), ωB97M-V is off by a mean of 10 kJ/mol (3.1%), and passes the marks that were set beforehand. Those had too few cases like this molecule's fastest channel to check it. Against 5 measured rates of silanes' and aluminium alkyls' eliminations at high pressure, the rates were off by a mean factor of 18.1 in ωB97M-V, 19.8 in PBE0-D3(BJ) and 86.0 in r²SCAN-D4. As free-energy barriers, in ωB97M-V, 8 differences between them of over 0.2 eV (0.68 on average) were 29% off, and 100% had the right sign. So ωB97M-V missed our pass mark (tenfold, with differences under 50% off and 85% right in sign). No transition metal's rate was checked, nor the slowing at low pressure.", "searched": {"starts_of_the_molecule": 36, "channels_ranked_by_the_learned_potential": 17, "saddles_sought": 6, "saddles_that_it_found": 6}, "channels": [{"reaction": "Al(iPr-amd)I2 → AlHI2 + CH3CH(CH3)NC(CH3)NC(CH3)CH3", "how": "H moves from C to Al, in a form in which a ligand has partly or wholly let go of the metal", "products_less_the_molecule": {"enthalpy_at_298_K_kJ_per_mol": {"ωB97M-V": 315.6, "PBE0-D3(BJ)": 322.5, "r²SCAN-D4": 312.4, "ωB97M(2)": 315.1, "CCSD(T)": 314.0}, "agreement": "They agree on its sign, and span 10 kJ/mol, or 3% of ωB97M-V's.", "the_same_in_plane_waves": {"rev-vdW-DF2": 287.6, "r²SCAN+rVV10": 317.5, "optB88-vdW": 290.2, "RPBE": 234.0}, "spin–orbit_shift_within_those_kJ_per_mol (self-consistent two-component PBE0's)": -0.6, "PBE0-D3(BJ)_entropy_at_298_K_and_1_bar_J_per_mol_K": 211}, "saddle": {"notes": "It's the lowest of 24 tries with the learned potential, refined in PBE0-D3(BJ). It was followed downhill to both sides in PBE0-D3(BJ). At the saddle these bonds of the molecule are already open: Al–N (3.02 Å). So it may join an isomer of the molecule to a complex of the products. The opening's own barrier wasn't calculated, which makes the rate a ceiling for this route, and another molecule's saddle may be of another kind. In ωB97M-V's enthalpy it lies below the separate products.", "over_the_molecule": {"enthalpy_at_298_K_kJ_per_mol": {"ωB97M-V": 188.5, "PBE0-D3(BJ)": 180.1, "r²SCAN-D4": 172.1, "ωB97M(2)": 191.1, "CCSD(T)": 192.7}, "agreement": "They agree on its sign, and span 21 kJ/mol, or 11% of ωB97M-V's.", "the_same_in_plane_waves": {"rev-vdW-DF2": 162.6, "r²SCAN+rVV10": 172.9, "optB88-vdW": 160.9, "RPBE": 173.2}, "spin–orbit_shift_within_those_kJ_per_mol (self-consistent two-component PBE0's)": -0.1, "PBE0-D3(BJ)_entropy_at_298_K_and_1_bar_J_per_mol_K": -11}, "in_PBE0-D3(BJ)": {"imaginary_wavenumber_cm⁻¹": 361, "breaking": [{"bond": "C–H", "length_Å": 1.787, "PBE0_order": 0.18}, {"bond": "Al–N", "length_Å": 3.016, "PBE0_order": 0.04}], "forming": [{"bond": "Al–H", "length_Å": 1.615, "PBE0_order": 0.64}], "atoms_Å": "Al 0.000 0.000 0.000; C -3.563 -1.557 1.700; H -3.266 -1.612 2.749; H -3.983 -2.515 1.405; H -4.326 -0.784 1.612; C -2.387 -1.258 0.823; N -1.684 -0.143 0.922; C -2.166 0.911 1.837; H -2.725 0.429 2.641; C -3.101 1.850 1.089; H -3.507 2.600 1.769; H -2.563 2.363 0.291; H -3.937 1.308 0.641; C -1.023 1.669 2.485; H -0.412 2.191 1.745; H -1.433 2.426 3.157; H -0.377 1.008 3.061; N -2.026 -2.235 0.006; C -1.541 -2.116 -1.198; H -0.017 -1.189 -1.093; C -0.824 -3.302 -1.761; H -0.232 -3.794 -0.993; H -1.579 -4.009 -2.120; H -0.192 -3.022 -2.601; C -2.165 -1.171 -2.186; H -2.529 -0.262 -1.711; H -3.015 -1.689 -2.641; H -1.464 -0.903 -2.974; I 0.115 2.151 -1.319; I 1.928 -0.499 1.538"}}, "ceiling_on_the_forward_rate_at_300_°C": {"log10_per_s_in_100_Pa_of_N2": {"ωB97M-V": -7.7, "PBE0-D3(BJ)": -8.4, "r²SCAN-D4": -7.4, "ωB97M(2)": -7.7, "CCSD(T)": -7.6}, "in_ωB97M-V": {"at_high_pressure": {"log10_per_s": -7.7, "Arrhenius_energy_kJ_per_mol": 320, "log10_of_the_prefactor_per_s": 21.5}, "log10_of_the_share_of_10_Pa_of_this_reactant_that_this_step_alone_would_split_at_equilibrium": -6.6}}}, {"reaction": "Al(iPr-amd)I2 → Al(CH3CH(CH3)NC(CH3)NCHCH3)I2 + CH3", "how": "a covalent bond breaks", "products_less_the_molecule": {"enthalpy_at_298_K_kJ_per_mol": {"ωB97M-V": 331.9, "PBE0-D3(BJ)": 313.3, "r²SCAN-D4": 286.4, "ωB97M(2)": 339.1, "CCSD(T)": 332.6}, "agreement": "They agree on its sign, and span 53 kJ/mol, or 16% of ωB97M-V's.", "the_same_in_plane_waves": {"rev-vdW-DF2": 305.9, "r²SCAN+rVV10": 289.1, "optB88-vdW": 300.7, "RPBE": 264.3}, "PBE0-D3(BJ)_entropy_at_298_K_and_1_bar_J_per_mol_K": 197}, "ceiling_on_the_forward_rate_at_300_°C": {"log10_per_s_in_100_Pa_of_N2": {"ωB97M-V": -9.8, "PBE0-D3(BJ)": -8.1, "r²SCAN-D4": -5.7, "ωB97M(2)": -10.5, "CCSD(T)": -9.9}, "in_ωB97M-V": {"at_high_pressure": {"log10_per_s": -9.8, "Arrhenius_energy_kJ_per_mol": 333, "log10_of_the_prefactor_per_s": 20.5}, "log10_of_the_share_of_10_Pa_of_this_reactant_that_this_step_alone_would_split_at_equilibrium": -7.9}}}, {"reaction": "Al(iPr-amd)I2 → Al(CH3)I2 + CH3CH(CH3)NCNCH(CH3)CH3", "how": "C moves from C to Al, in a form in which a ligand has partly or wholly let go of the metal", "products_less_the_molecule": {"enthalpy_at_298_K_kJ_per_mol": {"ωB97M-V": 289.2, "PBE0-D3(BJ)": 291.0, "r²SCAN-D4": 275.1, "ωB97M(2)": 288.1, "CCSD(T)": 291.6}, "agreement": "They agree on its sign, and span 16 kJ/mol, or 6% of ωB97M-V's.", "the_same_in_plane_waves": {"rev-vdW-DF2": 261.2, "r²SCAN+rVV10": 281.5, "optB88-vdW": 263.1, "RPBE": 190.8}, "spin–orbit_shift_within_those_kJ_per_mol (self-consistent two-component PBE0's)": -0.5, "PBE0-D3(BJ)_entropy_at_298_K_and_1_bar_J_per_mol_K": 225}, "saddle": {"notes": "It's the lowest of 32 tries with the learned potential, refined in PBE0-D3(BJ). Only the potential's own saddle, which lies close by, was followed downhill to both sides. At the saddle these bonds of the molecule are already open: Al–N (3.57 Å). So it may join an isomer of the molecule to a complex of the products. The opening's own barrier wasn't calculated, which makes the rate a ceiling for this route, and another molecule's saddle may be of another kind. In ωB97M-V's enthalpy it lies below the separate products.", "over_the_molecule": {"enthalpy_at_298_K_kJ_per_mol": {"ωB97M-V": 258.5, "PBE0-D3(BJ)": 250.2, "r²SCAN-D4": 234.7, "ωB97M(2)": 258.4, "CCSD(T)": 257.2}, "agreement": "They agree on its sign, and span 24 kJ/mol, or 9% of ωB97M-V's.", "the_same_in_plane_waves": {"rev-vdW-DF2": 228.7, "r²SCAN+rVV10": 236.5, "optB88-vdW": 228.8, "RPBE": 213.5}, "PBE0-D3(BJ)_entropy_at_298_K_and_1_bar_J_per_mol_K": 12}, "in_PBE0-D3(BJ)": {"imaginary_wavenumber_cm⁻¹": 432, "breaking": [{"bond": "C–C", "length_Å": 2.06, "PBE0_order": 0.38}, {"bond": "Al–N", "length_Å": 1.833, "PBE0_order": 0.55}], "forming": [{"bond": "Al–C", "length_Å": 2.082, "PBE0_order": 0.43}], "atoms_Å": "Al 0.000 0.000 0.000; C 0.132 -1.906 -0.829; H -0.767 -1.495 -1.335; H -0.235 -2.796 -0.323; H 0.801 -2.158 -1.648; C 1.669 -1.616 0.513; N 1.478 -0.421 1.000; C 2.448 0.174 1.925; H 2.671 -0.575 2.692; C 1.798 1.379 2.571; H 2.480 1.836 3.288; H 1.551 2.130 1.816; H 0.880 1.101 3.091; C 3.729 0.534 1.193; H 3.524 1.275 0.417; H 4.457 0.954 1.890; H 4.174 -0.345 0.726; N 2.379 -2.595 0.584; C 2.577 -3.827 -0.126; H 1.621 -4.121 -0.575; C 3.006 -4.908 0.850; H 2.261 -5.042 1.635; H 3.134 -5.857 0.328; H 3.954 -4.640 1.319; C 3.599 -3.628 -1.235; H 3.274 -2.858 -1.936; H 3.743 -4.559 -1.785; H 4.558 -3.323 -0.813; I -2.148 0.230 1.250; I 0.421 1.715 -1.769"}}, "ceiling_on_the_forward_rate_at_300_°C": {"log10_per_s_in_100_Pa_of_N2": {"ωB97M-V": -9.8, "PBE0-D3(BJ)": -9.1, "r²SCAN-D4": -7.7, "ωB97M(2)": -9.8, "CCSD(T)": -9.7}, "in_ωB97M-V": {"at_high_pressure": {"log10_per_s": -9.8, "Arrhenius_energy_kJ_per_mol": 264, "log10_of_the_prefactor_per_s": 14.2}, "log10_of_the_share_of_10_Pa_of_this_reactant_that_this_step_alone_would_split_at_equilibrium": -5.2}}}, {"reaction": "Al(iPr-amd)I2 → Al(CH3)I2 + CH3CH(CH3)NC(CH3)NCHCH3", "how": "C moves from C to Al, in a form in which a ligand has partly or wholly let go of the metal", "products_less_the_molecule": {"enthalpy_at_298_K_kJ_per_mol": {"ωB97M-V": 289.1, "PBE0-D3(BJ)": 298.0, "r²SCAN-D4": 286.7, "ωB97M(2)": 290.2, "CCSD(T)": 288.8}, "agreement": "They agree on its sign, and span 11 kJ/mol, or 4% of ωB97M-V's.", "the_same_in_plane_waves": {"rev-vdW-DF2": 268.2, "r²SCAN+rVV10": 292.5, "optB88-vdW": 270.6, "RPBE": 199.1}, "spin–orbit_shift_within_those_kJ_per_mol (self-consistent two-component PBE0's)": -0.5, "PBE0-D3(BJ)_entropy_at_298_K_and_1_bar_J_per_mol_K": 231}, "saddle": {"notes": "It's the lowest of 24 tries with the learned potential, refined in PBE0-D3(BJ). Only the potential's own saddle, which lies close by, was followed downhill to both sides. At the saddle these bonds of the molecule are already open: Al–N (2.97 Å). So it may join an isomer of the molecule to a complex of the products. The opening's own barrier wasn't calculated, which makes the rate a ceiling for this route, and another molecule's saddle may be of another kind. In ωB97M-V's enthalpy it lies below the separate products.", "over_the_molecule": {"enthalpy_at_298_K_kJ_per_mol": {"ωB97M-V": 261.7, "PBE0-D3(BJ)": 255.1, "r²SCAN-D4": 247.6, "ωB97M(2)": 267.9, "CCSD(T)": 266.5}, "agreement": "They agree on its sign, and span 20 kJ/mol, or 8% of ωB97M-V's.", "the_same_in_plane_waves": {"rev-vdW-DF2": 242.6, "r²SCAN+rVV10": 247.3, "optB88-vdW": 242.1, "RPBE": 257.6}, "spin–orbit_shift_within_those_kJ_per_mol (self-consistent two-component PBE0's)": 0.1, "PBE0-D3(BJ)_entropy_at_298_K_and_1_bar_J_per_mol_K": -17}, "in_PBE0-D3(BJ)": {"imaginary_wavenumber_cm⁻¹": 436, "breaking": [{"bond": "C–C", "length_Å": 1.993, "PBE0_order": 0.49}, {"bond": "Al–N", "length_Å": 2.973, "PBE0_order": 0.0}], "forming": [{"bond": "Al–C", "length_Å": 2.113, "PBE0_order": 0.43}], "atoms_Å": "Al 0.000 0.000 0.000; C -2.496 -2.816 1.757; H -2.944 -2.654 2.733; H -1.749 -3.609 1.828; H -3.269 -3.150 1.062; C -1.885 -1.528 1.301; N -2.033 -0.510 2.109; C -1.941 0.773 1.684; H -1.951 1.456 2.527; C -2.854 1.228 0.570; H -2.634 2.247 0.257; H -2.814 0.581 -0.303; H -3.870 1.197 0.969; C -0.149 1.591 1.382; H 0.727 1.738 0.713; H -0.626 2.565 1.325; H 0.275 1.402 2.364; N -1.183 -1.442 0.166; C -1.271 -2.539 -0.814; H -1.470 -3.462 -0.265; C 0.020 -2.750 -1.581; H 0.845 -3.009 -0.919; H -0.119 -3.564 -2.295; H 0.302 -1.863 -2.153; C -2.437 -2.279 -1.758; H -3.371 -2.149 -1.208; H -2.562 -3.113 -2.451; H -2.256 -1.374 -2.341; I -0.226 1.187 -2.216; I 2.342 -0.771 0.582"}}, "ceiling_on_the_forward_rate_at_300_°C": {"log10_per_s_in_100_Pa_of_N2": {"ωB97M-V": -11.3, "PBE0-D3(BJ)": -10.7, "r²SCAN-D4": -10.0, "ωB97M(2)": -11.9, "CCSD(T)": -11.7}, "in_ωB97M-V": {"at_high_pressure": {"log10_per_s": -11.3, "Arrhenius_energy_kJ_per_mol": 272, "log10_of_the_prefactor_per_s": 13.5}, "log10_of_the_share_of_10_Pa_of_this_reactant_that_this_step_alone_would_split_at_equilibrium": -4.9}}}, {"reaction": "Al(iPr-amd)I2 → Al(iPr-amd)I + I", "how": "a ligand leaves the metal", "products_less_the_molecule": {"enthalpy_at_298_K_kJ_per_mol": {"ωB97M-V": 366.3, "PBE0-D3(BJ)": 358.5, "r²SCAN-D4": 351.2, "ωB97M(2)": 368.9, "CCSD(T)": 366.8}, "agreement": "They agree on its sign, and span 18 kJ/mol, or 5% of ωB97M-V's.", "the_same_in_plane_waves": {"rev-vdW-DF2": 341.7, "r²SCAN+rVV10": 352.1, "optB88-vdW": 342.4, "RPBE": 312.8}, "spin–orbit_shift_within_those_kJ_per_mol (self-consistent two-component PBE0's)": -32.3, "PBE0-D3(BJ)_entropy_at_298_K_and_1_bar_J_per_mol_K": 147}, "ceiling_on_the_forward_rate_at_300_°C": {"log10_per_s_in_100_Pa_of_N2": {"ωB97M-V": -15.9, "PBE0-D3(BJ)": -15.2, "r²SCAN-D4": -14.5, "ωB97M(2)": -16.1, "CCSD(T)": -16.0}, "in_ωB97M-V": {"at_high_pressure": {"log10_per_s": -15.9, "Arrhenius_energy_kJ_per_mol": 367, "log10_of_the_prefactor_per_s": 17.6}, "log10_of_the_share_of_10_Pa_of_this_reactant_that_this_step_alone_would_split_at_equilibrium": -10.7}}}, {"reaction": "Al(iPr-amd)I2 → AlI2 + iPr-amd", "how": "a ligand leaves the metal", "products_less_the_molecule": {"enthalpy_at_298_K_kJ_per_mol": {"ωB97M-V": 519.2, "PBE0-D3(BJ)": 496.5, "r²SCAN-D4": 482.4, "ωB97M(2)": 520.2, "CCSD(T)": 518.0}, "agreement": "They agree on its sign, and span 38 kJ/mol, or 7% of ωB97M-V's.", "the_same_in_plane_waves": {"rev-vdW-DF2": 469.2, "r²SCAN+rVV10": 486.4, "optB88-vdW": 472.2, "RPBE": 408.3}, "spin–orbit_shift_within_those_kJ_per_mol (self-consistent two-component PBE0's)": -1.8, "PBE0-D3(BJ)_entropy_at_298_K_and_1_bar_J_per_mol_K": 215}, "ceiling_on_the_forward_rate_at_300_°C": {"log10_per_s_in_100_Pa_of_N2": {"ωB97M-V": -26.1, "PBE0-D3(BJ)": -24.0, "r²SCAN-D4": -22.7, "ωB97M(2)": -26.2, "CCSD(T)": -26.0}, "in_ωB97M-V": {"at_high_pressure": {"log10_per_s": -26.1, "Arrhenius_energy_kJ_per_mol": 523, "log10_of_the_prefactor_per_s": 21.5}, "log10_of_the_share_of_10_Pa_of_this_reactant_that_this_step_alone_would_split_at_equilibrium": -15.8}}}], "these_channels_together": {"conditions": "10 Pa of the vapour in 100 Pa of N2. In ωB97M-V at 300 °C the fastest is Al(iPr-amd)I2 → AlHI2 + CH3CH(CH3)NC(CH3)NC(CH3)CH3, which has only a ceiling. It's for single molecules, with no oligomer counted.", "fastest_of_them_at_300_°C": {"ωB97M-V": "Al(iPr-amd)I2 → AlHI2 + CH3CH(CH3)NC(CH3)NC(CH3)CH3", "PBE0-D3(BJ)": "Al(iPr-amd)I2 → Al(CH3CH(CH3)NC(CH3)NCHCH3)I2 + CH3", "r²SCAN-D4": "Al(iPr-amd)I2 → Al(CH3CH(CH3)NC(CH3)NCHCH3)I2 + CH3", "ωB97M(2)": "Al(iPr-amd)I2 → AlHI2 + CH3CH(CH3)NC(CH3)NC(CH3)CH3", "CCSD(T)": "Al(iPr-amd)I2 → AlHI2 + CH3CH(CH3)NC(CH3)NC(CH3)CH3"}, "log10_of_the_ceiling_on_the_forward_rate_per_s": {"100 °C": {"ωB97M-V": -22.6, "PBE0-D3(BJ)": -21.5, "r²SCAN-D4": -19.2, "ωB97M(2)": -22.6, "CCSD(T)": -22.4}, "200 °C": {"ωB97M-V": -13.9, "PBE0-D3(BJ)": -13.7, "r²SCAN-D4": -11.2, "ωB97M(2)": -13.8, "CCSD(T)": -13.7}, "300 °C": {"ωB97M-V": -7.7, "PBE0-D3(BJ)": -7.9, "r²SCAN-D4": -5.7, "ωB97M(2)": -7.7, "CCSD(T)": -7.6}, "400 °C": {"ωB97M-V": -3.4, "PBE0-D3(BJ)": -3.6, "r²SCAN-D4": -1.8, "ωB97M(2)": -3.4, "CCSD(T)": -3.3}}, "spread_across_methods_in_powers_of_ten": {"100 °C": 3.4, "200 °C": 2.7, "300 °C": 2.2, "400 °C": 1.8}, "°C_at_which_the_ceiling_on_the_forward_rate_reaches_0.01_per_s": {"ωB97M-V": 440, "PBE0-D3(BJ)": 445, "r²SCAN-D4": 395, "ωB97M(2)": 440, "CCSD(T)": 435}, "°C_at_which_Al(iPr-amd)I2 → AlHI2 + CH3CH(CH3)NC(CH3)NC(CH3)CH3_alone_would_split_1%_of_10_Pa_of_its_reactant_at_equilibrium": {"ωB97M-V": 565, "PBE0-D3(BJ)": 580, "r²SCAN-D4": 555, "ωB97M(2)": 565, "CCSD(T)": 560}}, "species": [{"species": "Al(iPr-amd)I2", "spin_in_ωB97M-V": "singlet", "in_PBE0-D3(BJ)": {"ligands": [{"ligand": "iPr-amd", "count": 1, "distances_Å": {"Al–N": [1.893, 1.895]}, "summed_bond_order": 1.03, "intrinsic_charge_e": -0.23}, {"ligand": "I", "count": 2, "distances_Å": {"Al–I": [2.496]}, "summed_bond_order": 1.0, "intrinsic_charge_e": -0.26}], "centre's_charge_e": {"intrinsic": 0.74, "Bader": 2.34}, "dipole_moment_D": 6.42, "highest_filled_level_eV": -6.72, "orbital_gap_eV": 6.11, "zero_point_energy_kJ_per_mol": 650.1, "entropy_at_298_K_J_per_mol_K": 578, "atoms_Å": "Al 0.000 0.000 0.000; C -2.782 -1.799 1.848; H -3.326 -1.134 2.513; H -2.346 -2.605 2.441; H -3.479 -2.250 1.142; C -1.702 -1.079 1.119; N -1.307 0.166 1.362; C -1.723 1.006 2.462; H -2.811 0.924 2.583; C -1.396 2.446 2.111; H -1.718 3.119 2.907; H -0.317 2.566 1.984; H -1.883 2.743 1.182; C -1.050 0.585 3.761; H 0.035 0.652 3.656; H -1.361 1.230 4.584; H -1.299 -0.445 4.023; N -0.987 -1.609 0.134; C -1.227 -2.887 -0.496; H -1.624 -3.581 0.255; C 0.095 -3.437 -1.000; H 0.814 -3.536 -0.186; H -0.045 -4.413 -1.466; H 0.522 -2.764 -1.748; C -2.238 -2.756 -1.627; H -3.192 -2.365 -1.267; H -2.421 -3.724 -2.098; H -1.862 -2.066 -2.385; I -0.381 1.306 -2.092; I 2.353 -0.069 0.832"}}, {"species": "Al(iPr-amd)I", "spin_in_ωB97M-V": "doublet", "in_PBE0-D3(BJ)": {"ligands": [{"ligand": "iPr-amd", "count": 1, "distances_Å": {"Al–N": [1.922, 1.923]}, "summed_bond_order": 1.08, "intrinsic_charge_e": -0.24}, {"ligand": "I", "count": 1, "distances_Å": {"Al–I": [2.543]}, "summed_bond_order": 1.01, "intrinsic_charge_e": -0.29}], "centre's_charge_e": {"intrinsic": 0.53, "Bader": 1.62}, "atoms_Å": "Al 0.000 0.000 0.000; C 2.345 -0.646 2.957; H 2.520 -1.719 3.062; H 1.885 -0.296 3.882; H 3.305 -0.151 2.828; C 1.442 -0.397 1.798; N 0.157 -0.727 1.773; C -0.594 -1.275 2.876; H 0.084 -1.863 3.508; C -1.658 -2.210 2.329; H -2.349 -1.659 1.685; H -1.209 -3.005 1.733; H -2.235 -2.658 3.139; C -1.211 -0.172 3.726; H -1.769 -0.592 4.565; H -0.447 0.499 4.125; H -1.897 0.425 3.121; N 1.799 0.171 0.654; C 3.143 0.504 0.245; H 3.675 0.965 1.087; C 3.067 1.524 -0.876; H 2.535 2.420 -0.554; H 2.539 1.101 -1.734; H 4.067 1.813 -1.204; C 3.906 -0.740 -0.194; H 4.917 -0.482 -0.516; H 3.982 -1.465 0.618; H 3.386 -1.220 -1.025; I -0.172 -1.804 -1.785"}}, {"species": "I", "spin_in_ωB97M-V": "doublet"}, {"species": "AlI2", "spin_in_ωB97M-V": "doublet", "in_PBE0-D3(BJ)": {"ligands": [{"ligand": "I", "count": 2, "distances_Å": {"Al–I": [2.493]}, "summed_bond_order": 1.17, "intrinsic_charge_e": -0.17}], "centre's_charge_e": {"intrinsic": 0.34, "Bader": 1.42}, "atoms_Å": "Al 0.000 0.000 0.000; I 1.438 1.149 1.682; I 0.292 -2.440 -0.414"}}, {"species": "iPr-amd", "spin_in_ωB97M-V": "doublet", "in_PBE0-D3(BJ)": {"bond_lengths_Å": {"C–H": [1.09, 1.1], "C–C": [1.51, 1.52, 1.53], "C–N": [1.32, 1.33, 1.44]}, "atoms_Å": "C 0.000 0.000 0.000; H 1.055 0.086 0.268; H -0.540 -0.434 0.837; H -0.375 1.010 -0.178; C -0.184 -0.879 -1.209; N 0.316 -0.614 -2.399; C 1.020 0.620 -2.627; H 1.411 1.052 -1.697; C 0.039 1.618 -3.239; H 0.549 2.557 -3.464; H -0.374 1.214 -4.165; H -0.789 1.828 -2.560; C 2.184 0.353 -3.568; H 2.729 1.276 -3.774; H 1.819 -0.057 -4.511; H 2.878 -0.367 -3.132; N -0.921 -1.972 -1.010; C -1.148 -2.871 -2.114; H -0.371 -2.765 -2.876; C -1.168 -4.294 -1.579; H -1.952 -4.409 -0.828; H -1.352 -5.001 -2.390; H -0.214 -4.548 -1.114; C -2.487 -2.502 -2.749; H -3.285 -2.529 -2.004; H -2.443 -1.500 -3.177; H -2.729 -3.211 -3.543"}}, {"species": "Al(CH3CH(CH3)NC(CH3)NCHCH3)I2", "spin_in_ωB97M-V": "doublet", "in_PBE0-D3(BJ)": {"ligands": [{"ligand": "CH3CH(CH3)NC(CH3)NCHCH3", "count": 1, "distances_Å": {"Al–N": [1.882, 1.923]}, "summed_bond_order": 1.0, "intrinsic_charge_e": -0.25}, {"ligand": "I", "count": 2, "distances_Å": {"Al–I": [2.492]}, "summed_bond_order": 1.0, "intrinsic_charge_e": -0.25}], "centre's_charge_e": {"intrinsic": 0.74, "Bader": 2.34}, "atoms_Å": "Al 0.000 0.000 0.000; C -1.073 1.943 2.836; H -1.152 2.755 2.102; H -1.455 2.315 3.786; H -0.005 1.732 2.959; C -1.815 0.737 2.404; H -2.721 0.419 2.904; N -1.387 0.053 1.331; C -1.929 -1.046 0.781; C -3.158 -1.689 1.298; H -4.000 -0.995 1.232; H -3.030 -1.941 2.354; H -3.403 -2.592 0.746; N -1.180 -1.443 -0.255; C -1.501 -2.512 -1.171; H -1.876 -3.370 -0.600; C -0.228 -2.937 -1.880; H 0.532 -3.253 -1.165; H -0.427 -3.760 -2.567; H 0.177 -2.104 -2.462; C -2.570 -2.077 -2.166; H -3.488 -1.778 -1.658; H -2.810 -2.890 -2.853; H -2.214 -1.224 -2.747; I -0.126 1.805 -1.713; I 2.262 -0.541 0.888"}}, {"species": "CH3", "spin_in_ωB97M-V": "doublet", "in_PBE0-D3(BJ)": {"bond_lengths_Å": {"C–H": [1.08]}, "atoms_Å": "C 0.000 0.000 0.000; H 0.208 0.568 0.894; H -0.318 -1.029 0.076; H 0.110 0.460 -0.970"}}, {"species": "Al(CH3)I2", "spin_in_ωB97M-V": "singlet", "in_PBE0-D3(BJ)": {"ligands": [{"ligand": "CH3", "count": 1, "distances_Å": {"Al–C": [1.934]}, "summed_bond_order": 0.84, "intrinsic_charge_e": -0.33}, {"ligand": "I", "count": 2, "distances_Å": {"Al–I": [2.47]}, "summed_bond_order": 1.1, "intrinsic_charge_e": -0.19}], "centre's_charge_e": {"intrinsic": 0.72, "Bader": 2.2}, "atoms_Å": "Al 0.000 0.000 0.000; C -0.327 1.906 0.013; H -0.190 2.299 1.025; H -1.357 2.118 -0.280; H 0.351 2.436 -0.657; I 1.997 -0.976 -1.076; I -1.571 -1.561 1.092"}}, {"species": "CH3CH(CH3)NCNCH(CH3)CH3", "spin_in_ωB97M-V": "singlet", "in_PBE0-D3(BJ)": {"bond_lengths_Å": {"C–H": [1.09], "C–C": [1.52], "C–N": [1.22, 1.46]}, "atoms_Å": "C 0.000 0.000 0.000; H 0.847 -0.368 0.582; H -0.775 -0.768 0.000; H -0.397 0.886 0.503; C 0.435 0.342 -1.413; H 0.842 -0.559 -1.884; C 1.512 1.412 -1.435; H 1.145 2.328 -0.966; H 1.800 1.646 -2.459; H 2.395 1.076 -0.889; N -0.668 0.769 -2.263; C -1.833 0.888 -1.935; N -3.032 0.934 -1.743; C -3.790 2.076 -1.250; H -4.517 2.312 -2.033; C -2.928 3.299 -0.999; H -3.544 4.143 -0.684; H -2.382 3.589 -1.898; H -2.200 3.099 -0.207; C -4.555 1.654 -0.008; H -5.213 2.458 0.327; H -5.159 0.769 -0.211; H -3.862 1.415 0.802"}}, {"species": "CH3CH(CH3)NC(CH3)NCHCH3", "spin_in_ωB97M-V": "singlet", "in_PBE0-D3(BJ)": {"bond_lengths_Å": {"C–H": [1.09, 1.1], "C–C": [1.49, 1.5, 1.52], "C–N": [1.26, 1.27, 1.41, 1.45]}, "atoms_Å": "C 0.000 0.000 0.000; H -0.895 0.012 0.628; H 0.660 0.785 0.380; H -0.274 0.222 -1.030; C 0.673 -1.321 0.089; H 0.992 -1.641 1.091; N 0.880 -2.044 -0.923; C 1.519 -3.289 -0.803; C 0.591 -4.431 -0.542; H -0.204 -4.449 -1.290; H 0.112 -4.317 0.434; H 1.147 -5.365 -0.570; N 2.756 -3.485 -0.983; C 3.634 -2.363 -1.262; H 3.065 -1.500 -1.633; C 4.347 -1.955 0.019; H 5.073 -1.163 -0.178; H 3.638 -1.593 0.767; H 4.874 -2.812 0.443; C 4.628 -2.785 -2.330; H 4.110 -3.079 -3.244; H 5.311 -1.968 -2.568; H 5.211 -3.641 -1.983"}}, {"species": "AlHI2", "spin_in_ωB97M-V": "singlet", "in_PBE0-D3(BJ)": {"ligands": [{"ligand": "H", "count": 1, "distances_Å": {"Al–H": [1.568]}, "summed_bond_order": 0.88, "intrinsic_charge_e": -0.21}, {"ligand": "I", "count": 2, "distances_Å": {"Al–I": [2.459]}, "summed_bond_order": 1.13, "intrinsic_charge_e": -0.18}], "centre's_charge_e": {"intrinsic": 0.57, "Bader": 2.17}, "atoms_Å": "Al 0.000 0.000 0.000; H -0.079 -0.419 1.509; I -1.718 1.458 -0.985; I 1.841 -0.797 -1.423"}}, {"species": "CH3CH(CH3)NC(CH3)NC(CH3)CH3", "spin_in_ωB97M-V": "singlet", "in_PBE0-D3(BJ)": {"bond_lengths_Å": {"C–H": [1.09, 1.1], "C–C": [1.5, 1.52], "C–N": [1.27, 1.4, 1.45]}, "atoms_Å": "C 0.000 0.000 0.000; H -0.462 -0.066 0.983; H -0.672 0.521 -0.686; H 0.125 -1.014 -0.391; C 1.332 0.688 0.047; C 1.997 0.927 -1.270; H 2.965 1.402 -1.125; H 1.371 1.562 -1.902; H 2.130 -0.016 -1.807; N 1.916 1.063 1.107; C 1.371 0.880 2.382; C 0.721 2.107 2.937; H 0.397 1.919 3.958; H 1.419 2.946 2.915; H -0.139 2.391 2.324; N 1.479 -0.162 3.097; C 2.135 -1.350 2.590; H 2.365 -1.271 1.519; C 3.445 -1.533 3.341; H 3.255 -1.600 4.414; H 4.113 -0.688 3.166; H 3.951 -2.445 3.018; C 1.211 -2.539 2.799; H 0.273 -2.408 2.255; H 0.971 -2.644 3.859; H 1.683 -3.461 2.454"}}], "relaxed_again_in_plane_waves": {"method": "From the same search, relaxed in rev-vdW-DF2 with the spin held, and with vibrations by finite differences. Its entropy is harmonic, at 1 bar, with softer modes raised to 50 cm⁻¹.", "species": [{"species": "Al(iPr-amd)I2", "in_rev-vdW-DF2": {"spin": "singlet", "entropy_at_298_K_J_per_mol_K": 609, "wavenumbers_cm⁻¹_(imaginary_as_negative)": "27 33 45 46 58 66 73 86 109 139 166 186 212 227 230 265 267 278 293 374 390 399 421 446 467 506 568 573 625 824 829 867 902 904 920 928 930 1008 1014 1065 1110 1116 1140 1155 1162 1256 1300 1302 1319 1327 1348 1352 1354 1372 1373 1409 1426 1432 1433 1436 1439 1448 1449 1456 1457 1474 1492 2891 2900 2940 2941 2944 2945 2961 3010 3011 3011 3012 3018 3018 3020 3028 3029 3060"}}]}, "run_times": ["search over shapes, conformers and spins, with the learned potential OrbMol-v2, 5 runs (26 to 30 atoms): 94 to 291 s each on 16 vCPUs (AMD EPYC, Intel Xeon).", "rev-vdW-DF2 relaxations and vibrations in plane waves, in the DFT code (30 atoms): 2,031 s on 16 vCPUs (AMD EPYC).", "single points in four functionals in plane waves, in the DFT code, 10 runs (23 to 30 atoms): 62 to 346 s each on 16 vCPUs (AMD EPYC).", "PBE0-D3(BJ) relaxations and vibrations, in the DFT code, 3 runs (26 to 30 atoms): 418 to 1,058 s each on 16 vCPUs (AMD EPYC).", "single points in four functionals, with PBE0's charges and bond orders, in the DFT code, 6 runs (26 to 30 atoms): 142 to 263 s each on 16 vCPUs (AMD EPYC).", "survey of the ways to fall apart, with the learned potential OrbMol-v2 (30 atoms): 90 s on 16 vCPUs (AMD EPYC).", "PBE0 single points without and with spin–orbit coupling, in the DFT code, 4 runs (30 atoms): 20 to 38 s each on 16 vCPUs (AMD EPYC).", "CCSD(T) in a triple-zeta basis, and MP2 in a quadruple-zeta one, in the DFT code, 6 runs (26 to 30 atoms): 56 to 139 s each on one H200.", "PBE0 single points without and with spin–orbit coupling, in the DFT code, 6 runs (23 to 29 atoms): 17 to 466 s each on 8 vCPUs (AMD EPYC).", "CCSD(T) in a triple-zeta basis, and MP2 in a quadruple-zeta one, in the DFT code (29 atoms): 350 s on one H100.", "PBE0-D3(BJ) relaxations and vibrations, in the DFT code, 5 runs (1 to 7 atoms): 8 to 340 s each on 4 vCPUs (AMD EPYC).", "single points in four functionals, with PBE0's charges and bond orders, in the DFT code, 5 runs (1 to 7 atoms): 8 to 103 s each on 4 vCPUs (AMD EPYC).", "PBE0 single points without and with spin–orbit coupling, in the DFT code, 5 runs (1 to 7 atoms): 3 to 26 s each on 4 vCPUs (AMD EPYC).", "CCSD(T) in a triple-zeta basis, and MP2 in a quadruple-zeta one, in the DFT code, 2 runs (1 to 4 atoms): 4 to 5 s each on 4 vCPUs (AMD EPYC).", "single points in four functionals in plane waves, in the DFT code, 6 runs (1 to 27 atoms): 67 to 297 s each on 8 vCPUs (AMD EPYC).", "search over shapes, conformers and spins, with the learned potential OrbMol-v2, 6 runs (3 to 23 atoms): 14 to 74 s each on 4 vCPUs (AMD EPYC, Intel Xeon).", "CCSD(T) in a triple-zeta basis, and MP2 in a quadruple-zeta one, in the DFT code, 2 runs (3 to 4 atoms): 10 to 17 s each on 8 vCPUs (AMD EPYC).", "PBE0-D3(BJ) relaxations and vibrations, in the DFT code, 4 runs (23 to 27 atoms): 104 to 187 s each on 8 vCPUs (AMD EPYC).", "single points in four functionals, with PBE0's charges and bond orders, in the DFT code, 4 runs (23 to 27 atoms): 96 to 127 s each on 8 vCPUs (AMD EPYC).", "search for a saddle point, with the learned potential OrbMol-v2, 6 runs (30 atoms): 438 to 812 s each on 16 vCPUs (AMD EPYC, Intel Xeon).", "CCSD(T) in a triple-zeta basis, and MP2 in a quadruple-zeta one, in the DFT code (7 atoms): 36 s on 16 vCPUs (AMD EPYC).", "CCSD(T) in a triple-zeta basis, and MP2 in a quadruple-zeta one, in the DFT code, 3 runs (23 to 26 atoms): 214 to 443 s each on 32 vCPUs (AMD EPYC).", "single points in four functionals in plane waves, in the DFT code, in which at least one calculation stopped for want of memory, 3 runs (23 to 26 atoms): 66 to 80 s each on 8 vCPUs (AMD EPYC).", "PBE0-D3(BJ) saddle search and vibrations, in the DFT code, 3 runs (30 atoms): 398 to 1,181 s each on 16 vCPUs (AMD EPYC)."]}